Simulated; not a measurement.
{"property": "core-level binding energies and their shifts (XPS)", "surface": "bare GaN(10-10)", "species": "HCl (hydrogen chloride), after a reaction on the surface. It is split into Cl (bonded to the surface's Ga) and H (bonded to the surface's N). Within the adsorbate 1 Cl–H bond opened.", "structure_from": "r²SCAN+rVV10 in our DFT code relaxed it, after a search with a learned potential. That search was for the whole adsorbate and met this product on the way, so other products may lie lower, and the barrier to it wasn't calculated. In that functional it lies at -3.16 eV from the clean slab and the free adsorbate.", "series": ["Core levels of the products of the adsorption of the hydrides of Si, P, S and Cl on bare GaN(10-10), changing the element", "Core levels of the products of the adsorption of the hydrogen halides on bare GaN(10-10), changing the halogen", "Core levels of the products of the adsorption of chlorinating gases on bare GaN(10-10), changing the gas", "Core levels of the products of the adsorption of HCl on the bare nonpolar faces of hexagonal semiconductors, changing the compound", "Core levels of the products of the adsorption of HCl on GaN(10-10), changing how the surface is ended"], "slab": "The slab was cut from the bulk crystal, with 4 bilayers and a bare, relaxed back. The lowest 2 are held. Here its cell has 48 Ga, 48 N, Cl and H in all, on 0.99 nm², which makes 1.01 of the added species per nm².", "definition": "A binding energy is the energy that takes one electron out of that atom's core shell, with the other electrons relaxed and the nuclei held, as in the main line of an X-ray photoelectron spectrum (XPS). It counts from the clean face's vacuum level, with the substrate's own lines held where they are on the clean face, as spectra are aligned in practice. A measured spectrum counts from the sample's Fermi level, and so lies several eV lower, so it's the distances between the lines here, the substrate's included, that compare with one. A shift is this line less the other, so that a positive one is a higher binding energy. Its initial-state part is the change in the depth of the shell's Kohn–Sham level without a hole, and its final-state part is the rest, which is negative where the hole is better screened. Satellites, multiplets and vibrations are left out.", "method": "Plane-wave PAW DFT in VASP 6.6.1, in r²SCAN, HSE06 and PBEsol, all on that one structure, with a cutoff of 450 eV, real-space projectors, Gaussian smearing of 0.05 eV, the Γ point, and the Coulomb kernel cut off across the vacuum. The PAW files are Ga_d, N_GW, Cl_GW and H. Each energy is the difference of two self-consistent total energies, with and without the hole (ΔSCF). The hole is spherical and has no spin, and the rest of the core is frozen. The runs have no spin. The electron leaves the slab. Our own classical correction turns the thin slab, with a hole in every cell, into a thick solid with one hole. It treats the hole as a charge in a layered dielectric (after Komsa and Pasquarello, Phys. Rev. Lett. 110, 095505, 2013), whose permittivity is the slab's own answer to a field in r²SCAN. With a hole the bands' fillings are held, with few or no empty bands, so VASP's warnings of too few bands and of their order are expected. The energy is minimised until a step gains under 3 meV, or for at most 16 steps (twice, if those still gain over 30), in PBEsol from the ground state's orbitals, and then in each other functional from the last one's. That aims at the state which grows out of the ground state, though where the hole pulls an empty level down, electrons can drift into it. Charges are Bader's, from critic2, and count the hole's own. They're only a rough guide to a shift, since a hole makes its atom's basin swell, and the border between two atoms of one element moves easily. So a species' gain of Bader electrons overstates what the hole draws from the slab, most of all where its atom is bonded to the surface. A bond here is a distance within about 0.4 Å of the sum of two covalent radii.", "scale": "The calculation gives only differences, so each functional is made to match one measured line of each element, which no shift depends on: Cl 2p3/2 at 207.39 eV in HCl gas (as given by Beach, 1985); Ga 2p3/2 at 1116.4 eV from the Fermi level in gallium (as given by the X-Ray Data Booklet), with HSE06 made to match r²SCAN on GaMe3 gas instead; N 1s at 405.52 eV in NH3 gas (as given by Jana and Herbert, 2023). ", "known_errors": "Our lab check was on OH, water and small molecules on oxides, half of them on TiO₂. r²SCAN missed 14 measured shifts between two lines of one element in one sample by 0.30 eV on average, or 11% of their mean size (HSE06 by 0.31 eV and PBEsol by 0.29 eV), and by 1.1 at most, and had the right sign in 14 of the 14 of 0.2 eV or more. It missed 4 distances between lines of unlike elements by 0.34 eV on average, or 0.16% (HSE06 by 0.26 eV and PBEsol by 0.53 eV), and by 0.5 at most. That met our own marks. It had no case like this one, with such a species on this sort of substrate, so these values' errors may be larger. The scale of Ga is set in a metallic crystal, and carries over to other materials less well. On such scales r²SCAN's binding energies of gases were off from measurements by -0.1 to +0.1 eV for Sn, -1.2 to -0.3 eV for Ti, -1.1 to -0.3 eV for Cr, +0.3 to +0.4 eV for Fe and +0.2 to +0.9 eV for Co (at most 0.3%), and no other element was tested. A distance between such a line and another element's has that error too, and shifts between like compounds should be surer. On the molecules by which we chose the PAW files, r²SCAN's shifts differed on average from those of all-electron PySCF, whose whole core relaxes, by 0.09 eV for Cl (3%; 7 molecules; 0.03 eV in the final-state part alone), 0.04 eV for Ga (2%; 4 molecules; 0.29 eV in the final-state part alone) and 0.04 eV for N (1%; 8 molecules; 0.02 eV in the final-state part alone). In tests on a few insulators and semiconductors, a line moved by 0.03 eV on average and 0.16 at most with the holes twice as far apart, at the same coverage (21 holes, in PBEsol); by 0.03 eV on average and 0.10 at most with a thicker slab (9 holes, in PBEsol); by 0.01 eV on average and 0.08 at most with a finer k-mesh (15 holes, in PBEsol); by 0.03 eV on average and 0.13 at most with a cutoff of 600 eV and exact projectors (9 holes, in r²SCAN). Between our thin slabs of one compound, the distance of the substrate's own lines from each other varies by up to about 0.4 eV (0.7 in SrTiO₃). No shift of a surface species from a free molecule was checked against measurements, and such a one also has the error of the face's vacuum level. The lines are for this coverage, and include the field of the species in the other cells. In three PBEsol tests outside metals, a quarter of the coverage moved a line by 0.14 to 0.37 eV, or 14 to 27% of the species' change to the vacuum level. A line also depends on its structure: bonds 0.02 Å shorter moved one molecule's Hf 4f by 0.22 eV.", "substrate": {"about": "Its own lines are of a hole on one atom near the clean slab's middle, which is only 5 Å under its outermost atoms, moved by their initial-state shifts to the mean of that element's atoms there.", "binding_energy_eV": {"Ga 2p3/2": {"r²SCAN": 1121.56, "HSE06": 1121.52, "PBEsol": 1121.49}, "N 1s": {"r²SCAN": 401.79, "HSE06": 401.79, "PBEsol": 402.08}}, "electronic_permittivity_in_the_slab's_middle_in_r²SCAN": 5.9, "change_of_the_vacuum_level_from_the_clean_face's_in_r²SCAN_eV": 0.46}, "lines": [{"line": "Cl 2p3/2", "atom": "Cl1", "which_is": "Cl, bonded to Ga of the surface", "atoms_like_it_with_itself": 1, "bond_lengths_ang": {"surface Ga": [2.17]}, "height_over_the_clean_face's_outermost_heavy_atom_ang": 2.2, "binding_energy_eV": {"r²SCAN": 203.35, "HSE06": 203.31, "PBEsol": 203.41}, "shifts": [{"from": "free HCl's Cl bonded to H", "eV": {"r²SCAN": -4.04, "HSE06": -4.08, "PBEsol": -3.98}, "initial-state_part_in_r²SCAN_eV": -1.37, "final-state_part_in_r²SCAN_eV": -2.67}], "in_r²SCAN": {"bader_charge_without_and_with_the_hole_e": [-0.63, 0.1], "species'_gain_of_bader_electrons_with_the_hole": 0.27, "correction_for_the_hole's_images_already_included_eV": 3.46}}, {"line": "Ga 2p3/2", "atom": "Ga2", "which_is": "surface Ga bonded to 3 N, and to Cl of the species", "atoms_like_it_with_itself": 1, "bond_lengths_ang": {"N": [1.94, 1.94, 1.95], "species Cl": [2.17]}, "height_over_the_clean_face's_outermost_heavy_atom_ang": 0.0, "binding_energy_eV": {"r²SCAN": 1122.14, "HSE06": 1122.13, "PBEsol": 1122.03}, "shifts": [{"from": "the substrate's own line", "eV": {"r²SCAN": 0.58, "HSE06": 0.62, "PBEsol": 0.54}, "initial-state_part_in_r²SCAN_eV": 0.3, "final-state_part_in_r²SCAN_eV": 0.28}], "in_r²SCAN": {"bader_charge_without_and_with_the_hole_e": [1.63, 1.95], "correction_for_the_hole's_images_already_included_eV": 3.14}}, {"line": "N 1s", "atom": "N3", "which_is": "surface N bonded to H and 3 Ga", "atoms_like_it_with_itself": 1, "bond_lengths_ang": {"H": [1.02], "Ga": [1.93, 1.93, 1.95]}, "height_over_the_clean_face's_outermost_heavy_atom_ang": 0.0, "binding_energy_eV": {"r²SCAN": 402.67, "HSE06": 402.68, "PBEsol": 402.86}, "shifts": [{"from": "the substrate's own line", "eV": {"r²SCAN": 0.88, "HSE06": 0.9, "PBEsol": 0.78}, "initial-state_part_in_r²SCAN_eV": 0.14, "final-state_part_in_r²SCAN_eV": 0.74}], "in_r²SCAN": {"bader_charge_without_and_with_the_hole_e": [-1.5, -1.32], "correction_for_the_hole's_images_already_included_eV": 3.08}}], "agreement_of_the_functionals": {"shifts_whose_sign_they_agree_on": 3, "shifts_whose_sign_they_disagree_on": 0, "their_mean_span": "0.10 eV, or 5% of the shifts' mean size"}, "clean_face's_top_atoms'_binding_energies_in_r²SCAN_eV": ["N bonded to 3 Ga, 0.0 Å deep: 400.98", "Ga bonded to 3 N, 0.3 Å deep: 1122.21", "Ga bonded to 4 N, 0.8 Å deep: 1121.22", "N bonded to 4 Ga, 0.9 Å deep: 402.21"], "structure": {"about": "In Å, with z along the outward normal. The atoms with lines are numbered, and the rest of the species and the slab's nearest atoms follow.", "cell_ang": [[10.845, 0.0, 0.0], [-4.937, 9.095, 0.0], [0.0, 0.0, 22.0]], "atoms": ["Cl1 0.00 0.00 0.00", "Ga2 -0.21 0.39 -2.12", "N3 -1.15 2.10 -2.21", "H -1.28 2.34 -1.23", "Ga -2.88 1.88 -3.04", "Ga -0.01 3.44 -3.04", "N -1.30 -0.91 -3.06", "N 1.47 0.59 -3.06", "N -2.54 1.36 -4.91", "N 0.23 2.87 -4.91", "Ga -5.33 6.46 -2.97", "Ga -2.52 7.99 -2.97", "N -3.77 3.60 -3.07", "N -0.97 5.12 -3.07", "N 1.64 3.62 -2.17", "N -3.93 0.60 -2.17", "Ga 2.49 2.04 -2.42", "Ga -3.07 -0.98 -2.42", "Ga -1.60 -0.35 -4.93", "Ga 1.16 1.15 -4.93", "N -3.62 6.66 -2.22", "Ga -2.77 5.10 -2.47"]}, "run_times": ["the ground state of a slab in VASP, in PBEsol and then r²SCAN and then HSE06, with its answer to a field (98 atoms): 1,429 s on 16 vCPUs (AMD EPYC).", "a core hole of a slab in VASP, in PBEsol and then r²SCAN and then HSE06, 3 runs (98 atoms): 813 to 1,332 s each on 16 vCPUs (AMD EPYC, Intel Xeon)."]}